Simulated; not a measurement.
{"formula": "Zr2Al", "space_group": "P6_3/mmc", "property": "surface energy and work function", "of": {"face": "(0 0 0 1)", "termination": "half a plane of Zr, with ZrAl at 1.48 Å beneath it as cut"}, "method": {"name": "r²SCAN on a slab", "program": "dft", "known_error": "In our r²SCAN tests, work functions were 0.2 eV too low on average and up to 0.7 (37 faces of 16 crystals), and five elements' mean surface energies within 21% of measurement; compounds' are untested."}, "notes": ["The surface stress is rough: in our test on one face of a metal, it went from 0.8 to 1.9 N/m with the mesh and the thickness.", "The cut leaves half of one plane on each side, and a face that ends in a whole plane can have very different values.", "The cut breaks 24.1 Zr–Al (2.97 to 3.19 Å) and 19.2 Zr–Zr (2.97 to 3.19 Å) bonds per nm², for the two new faces together.", "The slab is bare and stoichiometric. A learned potential (PET-OMat) chose its cut and starting positions, from which r²SCAN relaxed it. A reconstruction may have been missed, and no other thickness was tried."], "caution": "The crystal's structure or ground state is in some doubt; see the notes after the results.", "values": {"surface_energy_J_per_m2": 2.0, "work_function_eV": 3.1, "tensile_surface_stress_averaged_over_directions_N_per_m": 1.2, "outer_atoms_move_out_from_slab_middle_A": {"Zr": -0.23}}, "structure": {"cell": {"a": 4.899, "c": 5.937}, "sites": [["Zr", "2a", 0, 0, 0], ["Zr", "2c", "1/3", "2/3", 0.25], ["Al", "2d", "1/3", "2/3", 0.75]], "relaxed_in": "r²SCAN", "starting_structure": "a calculated one from the Materials Project", "slab": {"atoms": 36, "thickness_A": 17.8, "surface_cell": {"a": 4.9, "b": 8.49, "gamma": 90.0}}}, "ground_state": {"method": "r²SCAN", "program": "dft", "energy_above_hull_meV_per_atom": 11, "magnetic_order": "none"}, "notes_on_the_results": {"notes": ["Another cut of this face gives 1.94 J/m², as the mean of its two sides.", "The remaining notes are on the crystal's structure and ground state.", "Learned potentials relaxed some other structures of this formula and put them higher, and DFT didn't calculate them, so one may still be lower."]}, "run_times": {"this_property": ["The learned potential PET-OMat, first guess at the structure, which DFT may not use (6 atoms): 9 s on 4 vCPUs (AMD EPYC).", "The learned potential PET-OMat, screening and relaxations of candidate slabs, 3 runs (at most 112 atoms): from 23 s (1 face) to 93 s (13 faces) on 16 vCPUs, summing to 2.6 min.", "r²SCAN relaxation in a fixed cell, 5 runs (cell with vacuum): from 19 s (18 atoms, 64 k-points, 4 steps) to 67 s (48 atoms, 28 k-points, 6 steps) on 16 vCPUs (AMD EPYC), summing to 3.5 min.", "r²SCAN single point, 7 runs: from 15 s (18 atoms, 144 k-points, cell with vacuum) to 62 s (48 atoms, 60 k-points, cell with vacuum) on 16 vCPUs (AMD EPYC), summing to 3.8 min.", "r²SCAN single point, 3 runs (6 atoms): from 13 s (1,584 k-points) to 42 s (1,920 k-points) on 4 vCPUs, summing to 89 s.", "Together these used 2.7 vCPU-hours.", "These runs were for 5 cuts of its faces together."]}}